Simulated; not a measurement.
{"material": "amorphous Sb₁₉Ge₁₈Te₆₃", "nominal_atomic_percent": {"Ge": 18.0, "Sb": 19.0, "Te": 63.0}, "how_its_cells_were_made": "A learned potential (a NEP) cooled 6 melts of about 100 atoms (starting temperature 1200 K) at 0.7 to 2.1 K/ps, under 0.3 GPa, and another, PET-MAD, annealed them. VASP, in r²SCAN+rVV10 without spin, then relaxed each glass's atoms and volume at 0 K. The melts were cooled under a load, which was chosen to bring six trial glasses near their measured densities. So fast a quench leaves more disorder than a real glass has, and the composition may really crystallise or unmix.", "remarks": ["Some of these results are doubtful; see the notes after them."], "cell": "Number 3 of 5. One cell's values scatter about the glass's.", "atoms_in_the_cell": {"Ge": 18, "Sb": 20, "Te": 64}, "structure": {"method": "A learned potential's quench, last relaxed in r²SCAN+rVV10 by our DFT code.", "cubic_cell_side_angstrom": 15.121, "positions_angstrom": {"Ge": [[4.82, 6.5, 1.36], [1.37, 4.87, 14.61], [10.06, 10.22, 8.13], [3.14, 8.28, 5.86], [5.43, 11.47, 4.22], [8.54, 3.7, 8.45], [12.83, 11.61, 13.35], [4.63, 5.45, 12.82], [2.78, 12.89, 6.01], [10.24, 13.12, 10.9], [7.18, 10.61, 10.67], [1.57, 1.76, 6.39], [0.1, 0.37, 3.01], [1.27, 7.29, 13.98], [11.03, 0.6, 2.63], [14.19, 9.91, 6.87], [13.46, 5.68, 7.83], [6.74, 8.51, 6.86]], "Sb": [[4.6, 14.84, 1.6], [3.82, 9.78, 12.87], [13.97, 8.89, 9.67], [5.35, 13.42, 12.49], [10.98, 9.14, 1.69], [8.37, 9.54, 3.0], [5.37, 3.32, 11.36], [9.55, 0.08, 7.72], [14.56, 9.53, 13.95], [8.96, 5.54, 11.95], [0.44, 4.84, 10.73], [9.85, 3.29, 0.6], [10.77, 7.58, 5.59], [5.37, 0.87, 7.23], [13.14, 14.51, 6.15], [13.05, 12.41, 2.24], [9.85, 1.62, 11.81], [1.28, 13.34, 13.68], [8.26, 2.39, 4.71], [0.55, 8.84, 2.99]], "Te": [[4.1, 12.08, 14.63], [11.4, 10.8, 11.29], [0.57, 6.97, 8.37], [4.46, 7.09, 7.73], [5.27, 5.64, 3.82], [3.57, 3.49, 3.44], [3.96, 4.35, 0.03], [0.36, 11.68, 0.92], [8.14, 8.53, 9.4], [11.48, 3.13, 3.0], [2.68, 3.28, 9.72], [13.24, 0.04, 1.16], [6.63, 5.32, 9.88], [3.37, 0.38, 5.08], [4.58, 10.88, 10.28], [6.28, 7.58, 13.05], [10.22, 8.29, 14.25], [7.24, 7.12, 0.49], [8.45, 12.38, 9.03], [3.02, 8.31, 0.7], [1.79, 10.25, 7.02], [15.11, 4.62, 1.65], [2.93, 14.78, 11.45], [12.99, 12.17, 7.76], [14.76, 2.35, 4.67], [13.61, 7.41, 12.12], [8.83, 0.44, 1.29], [0.43, 0.3, 8.3], [7.59, 10.85, 13.14], [13.86, 3.31, 8.82], [3.07, 12.09, 3.39], [6.25, 3.46, 6.42], [7.63, 1.18, 9.51], [11.65, 0.04, 9.92], [2.69, 6.9, 11.71], [2.38, 13.54, 8.92], [1.46, 6.71, 4.61], [13.96, 7.11, 1.4], [10.84, 13.84, 4.42], [10.69, 4.13, 10.25], [5.36, 12.22, 6.7], [13.76, 13.92, 12.6], [12.71, 5.51, 5.39], [2.79, 4.02, 7.07], [8.88, 10.64, 5.66], [5.32, 0.66, 14.14], [1.94, 0.74, 1.11], [1.13, 10.91, 12.0], [11.8, 2.38, 13.93], [7.27, 12.24, 2.55], [0.97, 2.92, 12.95], [11.06, 11.94, 0.18], [7.68, 3.34, 13.29], [10.53, 2.47, 6.58], [5.19, 8.84, 4.14], [7.31, 14.91, 5.49], [9.9, 6.72, 2.99], [8.43, 6.29, 6.61], [13.28, 9.82, 4.35], [9.12, 14.12, 12.98], [15.11, 13.3, 4.51], [5.85, 2.22, 2.44], [11.68, 7.33, 8.92], [11.18, 5.59, 14.19]]}}, "density": {"method": "The volume that VASP's r²SCAN+rVV10 gave after the learned potential's quench.", "known_error": "It was about 4% under the measured density in 32 chalcogenide glasses and films.", "g_per_cm3": 5.72}, "thermal_conductivity": {"method": "Calculated by the harmonic theory of Allen and Feldman, in r²SCAN+rVV10 without spin, by our plane-wave PAW DFT code. That relaxed the cell's atoms again at its volume, to 0.003 eV/Å, and found its force constants by perturbation theory, at 300 eV and Γ. They were interpolated to 4×4×4 wavevectors, with the long-ranged forces of the Born charges. A mode's diffusivity sums its couplings to the others by the heat flux, and we gave that sum's delta function a Gaussian's standard deviation of 0.28 meV, which is four spacings of the lower half of the modes. The modes have Bose–Einstein statistics, and the structure is frozen at every temperature. Anharmonicity, the long free paths of sound waves, any electrons' heat and a film's interfaces are left out.", "known_error": "It usually reads low, and it failed its check on changes. For about 35 chalcogenide glasses and films at room temperature, it gave a median of about 0.75 of the measured value, and 0.6 to 1.15 for eight in ten. Most bulk selenides read about 0.7, as did Ge₂Sb₂Te₅, the best-measured film, while one laboratory's films and two Te-rich glasses mostly read high. It followed the changes among bulk Ge–Ga–Se glasses, but among like tellurides it did worse than assuming none. Other temperatures are unchecked, and many such glasses soften or crystallise below 600 K.", "at_300_k_w_per_m_k": 0.146, "along_x_y_and_z_at_300_k_w_per_m_k": [0.144, 0.14, 0.153], "by_temperature_w_per_m_k": {"100 K": 0.137, "150 K": 0.142, "200 K": 0.144, "250 K": 0.145, "300 K": 0.146, "400 K": 0.146, "500 K": 0.146, "600 K": 0.147}}, "dielectric_response": {"method": "Perturbation theory in r²SCAN+rVV10 by our DFT code, on one shifted k-point, with the ions' part from the harmonic modes at Γ. One soft mode can dominate that part in a cell.", "known_error": "These weren't checked against measurements, and defect levels in a quenched cell's gap can inflate them. In 99 chalcogenide cells the electronic constant was a median 6% above that of a method in VASP, and the static one 9%. In this cell, the program warned that the k-points may be too few for this response.", "electronic_dielectric_constant": 20.6, "static_dielectric_constant": 40.2, "mean_born_charges_e": {"Ge": 2.3, "Sb": 3.61, "Te": -1.77}}, "notes_on_the_results": {"remarks": ["4 of the 6 melts showed Bragg peaks at first, and ended amorphous only when cooled again, faster.", "1 of the 6 melts ended with crystallites or stacked layers, and is left out."]}, "run_times": ["r²SCAN+rVV10 relaxation, perturbation theory with a field and Allen–Feldman sums in our DFT code (102 atoms): 3,365 s on 16 vCPUs (AMD EPYC)."]}